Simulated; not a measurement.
{"formula": "CrOCl", "space_group": "Pmmn", "property": "the gap and the moments in a hybrid functional", "method": {"name": "a hybrid functional, starting from the crystal as relaxed in r²SCAN+U+rVV10 (U = 1 eV on Cr)", "program": "dft", "settings": {"hybrid": "B3LYP"}, "run_in": "B3LYP", "as_run": ["The DFT code calculated the crystal as relaxed in r²SCAN+U+rVV10, with no atom moved and in its magnetic order, in B3LYP, which has 20% exact exchange at every range, with parameters fitted to molecules."], "in_general": "Bands and any moments are made self-consistent in the hybrid from the ground state's magnetic order, with atoms held and without spin–orbit coupling. The less a crystal screens, the more exact exchange it needs. In our tests against 125 nonmagnetic solids' measured gaps, HSE06 was mostly nearer where PBE0 gave under 5 eV, which averaged 0.5 too wide. PBE0 was nearer above. Beyond 6.5 eV both fell short. The DFT code gives the levels and the moments, and our own scripts find the band edges among them."}, "structure": {"origin_choice": 2, "cell": {"a": 3.19, "b": 3.858, "c": 7.706}, "sites": [["Cr", "2a", 0.25, 0.25, 0.1091], ["O", "2b", 0.25, 0.75, 0.0538], ["Cl", "2b", 0.25, 0.75, 0.6713]], "relaxed_in": "r²SCAN+U+rVV10 (U = 1 eV on Cr)", "starting_structure": "a calculated one from the Materials Project"}, "values": {"band_gap_by_B3LYP_in_eV": 3.49}, "notes_on_the_results": {"notes": ["The DFT code calculated the crystal as relaxed in r²SCAN+U+rVV10, with no atom moved and in its magnetic order, in B3LYP, which has 20% exact exchange at every range, with parameters fitted to molecules.", "Band gap (B3LYP): 3.49 eV, indirect, from the zone-boundary point k = (0, 0, 0.5) to a point near k = (0.3, 0, 0.5). Both edges belong to the majority spin. The least direct gap within one spin is 3.69 eV, at the zone-boundary point k = (0, 0, 0.5). r²SCAN+U+rVV10's own gap is 1.87 eV, and its least direct gap within one spin is 2.04 eV. Here k is in the reciprocal axes of the conventional cell.", "Moments in B3LYP: Cr 2.46 (2.46 before) μB, with a net moment of 3.00 μB per formula unit."]}, "run_times": {"this_calculation": ["B3LYP single point with band energies (6 atoms, 64 k-points, bands at 2 k-points, spin-polarised): 15 s on 16 vCPUs (AMD EPYC)."]}}